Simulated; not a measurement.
{"formula": "CaYTe2", "space_group": "R-3m", "property": "optical response and colour of a metal", "method": {"name": "r²SCAN+rVV10", "program": "dft", "known_error": "In our tests on 21 metals, its reflectance near 633 nm missed the measured one by 4 percentage points in the median, but by 19 to 28 in copper, TiN and AuAl₂, and in an earlier test by 38 in VN."}, "notes": ["The spectrum is that of independent particles, without local fields or spin–orbit coupling. The free electrons' damping isn't calculated, but taken as 0.1 eV. The transitions between bands are smeared by 0.1 eV, and their lifetimes, which would smooth peaks and dips, are left out.", "A reflectance is a flat surface's at normal incidence, and the colour is that of its mirror reflection in daylight. They and ε are means over polarisations. The film is free-standing and has that mean ε, and the sunlight is AM1.5G. The sphere is far smaller than the wavelength, and a value for a range is a mean over photon energy. The dip is the lowest clear local minimum from 390 to 750 nm, and its place is only rough.", "The lowest plasmon is taken as the first energy at which ε₁ rises through zero with an ε₂ under 2, or under 5 if that zero is sharp. The strongest peak of energy loss can lie far higher."], "values": {"unscreened_plasma_energy_of_free_electrons_eV": 4.06, "least_unscreened_plasma_energy_over_polarisations_eV": 3.31, "polarisation_of_plasmon_and_onset": "across c", "lowest_plasmon_eV": 1.63, "interband_onset_eV": 0.89, "width_of_clear_window_above_plasmon_eV": 0.27, "reflectance_percent": {"450 nm": 21, "550 nm": 13, "633 nm": 10, "650 nm": 10}, "permittivity_at_633_nm": {"ε1": 2.8, "ε2": 1.8}, "dip_in_reflectance": {"wavelength_nm": 690, "reflectance_percent": 9}, "interband_ε2": {"0.5 eV": 0.06, "0.75 eV": 0.14, "1 eV": 8.3, "1.25 eV": 2.8, "1.5 eV": 1.7, "2 eV": 1.6, "3 eV": 3.0, "5 eV": 8.8}, "colour_CIELAB": {"L*": 43, "a*": 2, "b*": -15, "C*": 15}, "sunlight_absorbed_by_an_opaque_piece_percent": 62, "daylight_through_a_10_nm_film_percent": 81, "width_of_hyperbolic_range_eV": 0.06, "absorption_of_a_small_sphere_in_water_um2_per_um3": {"400 to 700 nm": 7.2, "700 to 1350 nm": 25}, "mean_interband_ε2_from_800_to_2500_nm": 2.7}, "structure": {"cell": {"a": 4.369, "c": 21.826}, "sites": [["Ca", "3a", 0, 0, 0], ["Y", "3b", 0, 0, 0.5], ["Te", "6c", 0, 0, 0.2488]], "relaxed_in": "r²SCAN+rVV10", "starting_structure": "a calculated one from the Alexandria database"}, "ground_state": {"method": "r²SCAN+rVV10", "program": "dft", "energy_above_hull_meV_per_atom": 29, "magnetic_order": "none"}, "notes_on_the_results": {"notes": ["The free electrons' plasma energy is 4.06 eV (4.4 across c and 3.3 along c). The plasmon is given for light polarised across c, where the crystal conducts best. With the transitions between bands, the lowest plasmon lies at 1.63 eV, where that polarisation's ε₁ rises through zero and ε₂, with the free electrons' part, is 1.2. By axis, the lowest plasmons are: 1.63 eV across c and 0.78 eV along c.", "Up to 8 eV, the mean ε₂ of the transitions between bands has local peaks of 7.7 at 1.0 eV, 11 at 5.6 eV and 7.6 at 7.3 eV. For light polarised across c, the ε₂ of the transitions between bands first reaches 1 at 0.89 eV. It stays under 1 from the plasmon up to 1.90 eV, which is a clear window of 0.27 eV.", "At 633 nm, depending on the polarisation, it reflects 8% across c and 15% along c, a contrast of 6 points by the unrounded values.", "Between 0.5 and 5 eV, a small sphere of it in water absorbs with its most prominent peak at 1.37 eV, where its cross-section for each volume is 75 μm² per μm³ and ε is −3.4 + 1.4i for the polarisation that absorbs most. The sphere's plasmon needs ε₁ near −3.5 and a small ε₂.", "From 0.82 eV to 0.88 eV the crystal is hyperbolic: ε₁ is negative for one polarisation and positive for another, and in both larger in size than ε₂. The loss matters least at 0.84 eV, where ε is −19 + 3.6i across c and 6.2 + 5.0i along c. Its lower end is set by the positive ε₁, and just beyond it ε is 3.2 + 3.6i along c. Its upper end is set by the positive ε₁, and just beyond it ε is 9.6 + 10i along c."]}, "run_times": {"this_property": ["r²SCAN+rVV10 single point with independent-particle optics (4 atoms, 500 k-points, 71 bands, k·p interpolation between the k-points): 56 s on 4 vCPUs (Intel Xeon)."]}}